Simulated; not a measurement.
{"formula": "Fe2CoNiN", "space_group": "P4/mmm", "property": "Bader charges", "method": {"name": "r²SCAN, with Bader's analysis of the density", "program": "our DFT code", "known_error": "In our tests on over 100 crystals, our DFT code's and VASP's mean charges of an element differed by 0.01 e in the median, and by about 0.3 e at most, in perchlorates, where our DFT code's match a calculation with all the electrons."}, "notes": ["A Bader charge is not an oxidation state: in a salt it's usually smaller, and in an alloy it also counts how the atoms share the space.", "Our own script averages the atoms' charges, and gives any maximum of the density on a bond between two like atoms of a non-metal or metalloid to those atoms.", "Electrons between the atoms, as in an electride, count as an atom's unless the density has a maximum there.", "The remaining notes are on the crystal's structure and ground state.", "r²SCAN can give a metal moments that are too large, or that the real one lacks, and can choose the wrong order."], "values": {"mean_charges_e": {"Fe": 0.64, "Co": -0.03, "Ni": 0.19, "N": -1.44}, "mean_basin_volumes_Å3": {"Fe": 10.5, "Co": 13.1, "Ni": 10.9, "N": 7.9}}, "structure": {"cell": {"a": 3.804, "c": 3.652}, "sites": [["Fe", "2e", 0, 0.5, 0.5], ["Co", "1a", 0, 0, 0], ["Ni", "1c", 0.5, 0.5, 0], ["N", "1d", 0.5, 0.5, 0.5]], "relaxed_in": "r²SCAN", "starting_structure": "a calculated one from the Alexandria database"}, "ground_state": {"method": "r²SCAN", "program": "our DFT code", "energy_above_hull_meV_per_atom": 103, "magnetic_order": "ferromagnetic"}, "run_times": {"this_property": ["Our DFT code, r²SCAN single point with Bader charges (5 atoms, 1,620 k-points, spin-polarised): 49 s on 4 vCPUs (AMD EPYC)."]}}